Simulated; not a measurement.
{"film": "amorphous InGaZnO₄ of low density (4.75 g/cm³)", "defect": "an oxygen vacancy", "method": "Plane-wave PAW DFT in VASP 6.6.1, with the potentials In_d, Ga_d_GW, Zn, O and H, at 450 eV, in a periodic amorphous cell of about 72 metal atoms, made self-consistent at the one k-point (¼, ¼, ¼). Each run begins with a rough one in PBEsol, which in a charged cell gives a BRMIX warning, as it starts from neutral atoms. Every run is a single point at a structure that r²SCAN relaxed in our DFT code, in a cell that a learned potential had quenched. A defect's structure is a minimum from a search about one site. It needn't be the lowest there, nor its charge the stable one. The cell has one defect for about 100 O, and a uniform background cancels any charge. Its O are matched to the perfect film's by the least movement, which also names any vacant site, and a distance from the defect is from the nearest of that site and its H. r²SCAN and LAK are meta-GGAs, and HSE06 is a screened hybrid. A quadrupole coupling, as NMR sees it, is C_Q = eQV_zz/h, where V_zz is the largest principal value in size of the electric field gradient at the nucleus, with the atoms at rest and no spin. η is that tensor's asymmetry, from 0 to 1, and near 1 the sign of C_Q means little. Q is 2.85783 for ²H, −25.58 for ¹⁷O, 772 for ¹¹⁵In, 107 for ⁷¹Ga and 122 for ⁶⁷Zn, in mb (Pyykkö, Mol. Phys. 116, 1328, 2018), the last good to 8%. The cores are frozen, so their polarisation is left out. The atoms described are any H, any hydroxyl's O, the nearest metal to any H on metal and, where electrons are trapped, the nearby metal or pair of metals whose spheres gain most s electrons in r²SCAN. Beside an H, those must also match the metals that hold the electrons in our DFT code. If that leaves no O or no metal, the most changed one is added, which is that within 4 Å whose 1s level the defect moves most, up or down. In, Ga and Zn count as bonded to O within 2.65, 2.35 and 2.5 Å, and to H within 2.45, 2.2 and 2.25, and H to O within 1.3.", "film's_making": "The film is modelled by 8 cubic, periodic and stoichiometric cells of 168 atoms, with no surface and no hydrogen of their own. A learned potential cooled each from a melt, at 10 K/ps from 1,900 to 700 K, in a swollen box that it then released, which left it less dense, with wider voids. r²SCAN relaxed the cells to zero pressure, though a cube keeps a shear stress of about 1 GPa, and aged them: it put a vacancy (neutral, and +2) or a proton at each O, or a hydride beside each metal atom, relaxed, undid that and relaxed again, and kept any form that was over 0.04 eV lower with no O–O or metal–metal bond. A wider search can still find lower ones. A sputtered or ALD film isn't made so, and its structure may differ.", "known_errors": "Against PySCF's r²SCAN with all electrons in 11 small molecules, the gradients at In, Ga and Zn were on average 10 to 12% too small with the usual potentials, and 2 to 4% with semicore ones, which free the next s and p shells. With either they were about 4% too small at O, and 3% too large at H. In four cells of amorphous InGaZnO₄, semicore potentials raised In's by 10%, Ga's by 9% and Zn's by 4%. No value here is corrected for that. In five defects' cells with the usual potentials, a cutoff of 600 eV or four k-points moved an element's in r²SCAN by under 1% on average. No larger cell was tried, and no second code has repeated a film.", "lab_check": "Against seven measured couplings of Zn, Ga and O in crystalline oxides and hydroxides, r²SCAN's median miss was 20%, which misses our bar of 15%, LAK's 20% and HSE06's 18%. r²SCAN's were 20 to 26% too small at three Ga, 43% at the one Zn, and up to 17% too large at three O. With semicore potentials, which we tried afterwards, its median miss was 18%. We found none at In or H, or in a film.", "series": "Quadrupole couplings: oxygen vacancies in amorphous InGaZnO₄ of low density (4.75 g/cm³)", "cell": {"name": "cell 5, site 161", "atoms_with_no_defect": "In24 Ga24 Zn24 O96", "side_Å": 13.77, "film's_density_g/cm³": 4.75}, "charge": "0", "metals_about_the_vacant_site_in_the_perfect_film": "In2Ga", "atoms_within_4_Å_of_the_defect_or_described_below,_by_their_numbers_in_this_cell,_xyz_in_Å": "the vacant site: 0.00 0.00 0.00; Ga 41: 0.34 -0.35 -1.55; In 19: -1.66 -0.66 0.24; In 5: 1.07 -0.02 2.20; O 113: -0.99 -0.36 2.27; O 102: 2.04 0.43 -1.74; O 98: -0.71 0.71 -2.67; O 139: 2.14 1.54 1.43; O 109: 2.17 -1.58 1.35; O 161: 0.35 -2.16 -2.08; O 77: -3.02 0.83 -0.51; O 155: -0.85 -2.99 0.75; Ga 33: -2.18 1.64 -1.96; In 12: 3.34 1.24 -0.28; Zn 49: -0.25 -3.81 -1.02; In 9: 1.10 -3.41 1.69", "nuclei": [{"nucleus": "¹⁷O of atom 139", "is": "the most changed O within 4 Å", "neighbours_(and_how_many_O_each_metal_has)": "Zn at 1.92 Å (4 O), In at 2.04 Å (4 O), In at 2.11 Å (5 O)", "from_the_defect_Å": 3.0, "in_the_perfect_film": "Zn at 1.89 Å (4 O), In at 2.06 Å (5 O), In at 2.10 Å (5 O)", "moved_from_there_Å": 0.1, "in_the_perfect_film_in_r²SCAN": {"C_Q_MHz": 5.11, "η": 0.35}, "C_Q_MHz": {"r²SCAN": 4.99, "LAK": 4.69, "HSE06": 5.1}, "η": {"r²SCAN": 0.53, "LAK": 0.52, "HSE06": 0.57}}, {"nucleus": "¹¹⁵In of atom 19", "is": "a metal with a share of the trapped electrons", "neighbours": "O at 2.16, 2.16, 2.32 and 2.52 Å; nearest metal Ga at 2.70 Å", "from_the_defect_Å": 1.8, "in_the_perfect_film": "O at 2.07, 2.09, 2.10, 2.23 and 2.37 Å; nearest metal Ga at 2.90 Å", "moved_from_there_Å": 0.35, "s_electrons_gained_in_r²SCAN": 0.14, "in_the_perfect_film_in_r²SCAN": {"C_Q_MHz": 253, "η": 0.62}, "C_Q_MHz": {"r²SCAN": 232, "LAK": 234, "HSE06": 245}, "η": {"r²SCAN": 0.31, "LAK": 0.41, "HSE06": 0.38}}, {"nucleus": "⁷¹Ga of atom 41", "is": "a metal with a share of the trapped electrons", "neighbours": "O at 1.87, 1.88 and 1.89 Å; nearest metal In at 2.70 Å", "from_the_defect_Å": 1.62, "in_the_perfect_film": "O at 1.82, 1.84, 1.85 and 1.87 Å; nearest metal Ga at 3.21 Å", "moved_from_there_Å": 0.3, "s_electrons_gained_in_r²SCAN": 0.07, "in_the_perfect_film_in_r²SCAN": {"C_Q_MHz": -5.2, "η": 0.38}, "C_Q_MHz": {"r²SCAN": 10.0, "LAK": 9.8, "HSE06": 10.4}, "η": {"r²SCAN": 0.47, "LAK": 0.57, "HSE06": 0.48}}], "other_atoms_within_4_Å": {"columns": "the atom (and its neighbours), its distance from the defect in Å, C_Q in MHz in the perfect film in r²SCAN, the same here in r²SCAN, LAK and HSE06, and η here in r²SCAN", "rows": ["In 5 (4 O, was 5 O) 2.45 -176 -205 -202 -219 0.50", "O 113 (In2Ga) 2.50 4.73 5.59 5.22 5.75 0.25", "O 102 (InGa2) 2.72 5.39 5.85 5.28 6.08 0.53", "O 98 (InGa2) 2.85 5.31 5.18 4.73 5.38 0.16", "O 109 (In2Ga) 3.01 5.12 4.77 4.34 5.05 0.73", "O 161 (Ga2Zn) 3.02 5.45 5.20 4.72 5.38 0.50", "O 77 (InGaZn) 3.18 5.48 5.01 4.60 5.19 0.17", "O 155 (In2GaZn) 3.20 -2.19 -2.93 -2.73 -3.12 0.76", "Ga 33 (4 O) 3.36 -12.8 13.1 13.1 13.6 0.88", "In 12 (5 O) 3.57 111 75 74 80 0.61", "Zn 49 (4 O) 3.95 -18.9 -19.3 -19.5 -20.1 0.54", "In 9 (5 O) 3.96 -209 230 227 246 0.58"]}, "run_times": ["r²SCAN ground state, with core levels and field gradients, in VASP, 2 runs (167 to 168 atoms): 758 to 880 s each on 16 vCPUs (AMD EPYC, Intel Xeon).", "LAK ground state, with core levels and field gradients, in VASP (167 atoms): 662 s on 16 vCPUs (Intel Xeon).", "HSE06 ground state, with core levels and field gradients, in VASP (167 atoms): 3,136 s on 16 vCPUs (Intel Xeon)."]}